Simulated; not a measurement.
{"formula": "MgV4O10", "space_group": "P-1", "property": "phonon spectrum", "method": {"name": "harmonic phonons by finite displacements in r²SCAN+U", "program": "The DFT code for the forces and phonopy 4.13 for the interpolation, with our own scripts for the force constants and sums", "known_error": "In our tests of r²SCAN on magnetic insulators, mostly with a U, the highest optical frequency at Γ, without any longitudinal shift, was typically 1% from the measured one and at worst 35% (17 crystals), and the entropy, which lacks the spins' part, up to 22% too low (4)."}, "notes": ["The force constants are from frozen waves at 8 distinct wavevectors, on a superlattice that is at least 9 Å across.", "The LO–TO splitting is from Born charges and ε∞ found by perturbation theory with PBEsol+U, on the crystal as relaxed in PBEsol+U, with a U of 2.4 eV on V, so the longitudinal modes and the highest frequency are less sure than the rest.", "The optical frequencies at Γ are without the shift of the longitudinal modes.", "On a superlattice under 10 Å across the displacements may be off by 5% or more, since it has few of the long waves on which they rest.", "The sums over the modes are given whether or not the crystal survives to each temperature, and leave out anharmonicity, thermal expansion and the spins' part.", "An instability between the calculated wavevectors could be missed, as could a weak one to a uniform strain.", "The Debye temperature is that of a Debye spectrum with the same mean frequency, and can lie far from the usual one, which rests on the sound waves.", "The dispersion's lines are in the reciprocal axes of the conventional cell, and run from Γ up to the wave that doubles the primitive cell. A point with * is interpolated, which is least sure for the lowest branches, and can make a real mode imaginary. At ζ = 0 the longitudinal modes have their shift for that direction. On a superlattice under 10 Å across, a low mode with * can be off by half or more, as one was in our test of HfVGe.", "Wavevectors q are in the reciprocal axes of the conventional cell.", "The remaining notes are on the crystal's structure and ground state.", "r²SCAN+U can choose the wrong magnetic order, or give one to a crystal that really has none.", "A U can give moments to a compound with one d electron that really has none, as it does the metal SrVO₃, and VO₂, whose ions really pair."], "caution": "The crystal's structure or ground state is in some doubt; see the notes after the results.", "values": {"has_imaginary_modes": false, "highest_frequency_cm-1": 977, "optical_frequencies_at_gamma_cm-1": [104, 133, 155, 170, 185, 205, 216, 229, 230, 259, 262, 286, 289, 294, 301, 327, 332, 340, 353, 358, 363, 375, 379, 397, 410, 415, 426, 450, 460, 460, 496, 503, 694, 717, 734, 757, 768, 795, 822, 881, 906, 916], "highest_longitudinal_frequency_at_gamma_cm-1": 977, "frequencies_at_zone_boundary_cm-1": {"q = (0, 0, 1/2)": [64, 81, 82, 99, 146, 158, 170, 176, 203, 218, 223, 224, 255, 264, 288, 298, 303, 312, 313, 336, 338, 346, 370, 379, 382, 393, 399, 411, 416, 439, 460, 460, 473, 505, 510, 720, 734, 756, 760, 769, 808, 855, 898, 909, 969], "q = (1/2, 0, 1/2)": [77, 95, 138, 147, 154, 168, 178, 190, 196, 209, 222, 233, 256, 260, 274, 286, 287, 305, 311, 333, 346, 346, 353, 364, 375, 381, 391, 403, 427, 452, 458, 468, 477, 504, 518, 698, 735, 753, 761, 799, 803, 843, 885, 935, 942], "q = (1/2, 1/2, 0)": [94, 106, 120, 147, 160, 166, 190, 193, 193, 197, 234, 251, 254, 270, 276, 279, 280, 303, 304, 324, 335, 337, 348, 354, 377, 386, 406, 409, 420, 438, 444, 452, 479, 493, 546, 693, 740, 756, 764, 783, 804, 865, 875, 931, 943], "q = (0, 1/2, 1/2)": [95, 124, 129, 140, 162, 163, 189, 193, 194, 205, 209, 222, 254, 254, 255, 284, 298, 323, 323, 346, 350, 352, 360, 364, 383, 394, 399, 420, 425, 433, 444, 453, 461, 485, 533, 714, 729, 752, 763, 779, 790, 875, 891, 925, 958], "q = (1/2, 0, 0)": [104, 114, 115, 145, 156, 165, 173, 180, 207, 222, 222, 239, 258, 272, 274, 280, 285, 295, 319, 327, 348, 357, 360, 369, 381, 392, 399, 413, 420, 432, 445, 464, 464, 508, 516, 708, 727, 760, 761, 792, 806, 863, 876, 925, 956], "q = (0, 1/2, 0)": [110, 112, 116, 147, 158, 163, 171, 178, 195, 197, 214, 231, 250, 262, 270, 296, 301, 313, 319, 334, 339, 358, 358, 369, 375, 403, 404, 407, 418, 436, 448, 460, 465, 484, 528, 695, 725, 742, 764, 779, 790, 882, 887, 937, 941], "q = (1/2, 1/2, 1/2)": [114, 117, 139, 155, 162, 172, 178, 193, 197, 209, 210, 216, 236, 256, 268, 272, 296, 310, 311, 314, 316, 344, 365, 371, 372, 382, 394, 406, 427, 439, 446, 459, 482, 514, 534, 685, 746, 751, 753, 787, 798, 859, 880, 932, 945]}, "dispersion_cm-1": {"(ζ, 0, 0)": {"ζ = 0": [0, 0, 0, 104, 133, 162, 170, 185, 207, 224, 229, 247, 259, 263, 289, 290, 298, 301, 327, 334, 353, 354, 359, 373, 379, 396, 397, 410, 426, 427, 459, 460, 471, 496, 503, 704, 717, 757, 768, 784, 822, 870, 886, 906, 953], "ζ = 1/4*": [56, 76, 103, 127, 140, 160, 167, 181, 204, 219, 232, 247, 252, 269, 281, 287, 291, 303, 315, 331, 352, 357, 368, 369, 377, 390, 400, 409, 424, 430, 448, 460, 470, 504, 511, 703, 723, 758, 766, 791, 811, 867, 879, 919, 956], "ζ = 1/2": [104, 114, 115, 145, 156, 165, 173, 180, 207, 222, 222, 239, 258, 272, 274, 280, 285, 295, 319, 327, 348, 357, 360, 369, 381, 392, 399, 413, 420, 432, 445, 464, 464, 508, 516, 708, 727, 760, 761, 792, 806, 863, 876, 925, 956]}, "(0, ζ, 0)": {"ζ = 0": [0, 0, 0, 104, 133, 158, 170, 185, 205, 225, 229, 231, 261, 263, 289, 291, 298, 301, 327, 333, 353, 356, 361, 369, 379, 380, 397, 410, 426, 426, 456, 460, 487, 496, 516, 700, 717, 734, 757, 768, 822, 870, 906, 908, 935], "ζ = 1/4*": [58, 69, 102, 120, 156, 160, 166, 177, 199, 204, 232, 240, 246, 258, 268, 296, 307, 314, 319, 342, 350, 353, 363, 367, 380, 386, 401, 407, 417, 431, 453, 461, 477, 490, 524, 698, 721, 737, 761, 768, 812, 873, 896, 924, 940], "ζ = 1/2": [110, 112, 116, 147, 158, 163, 171, 178, 195, 197, 214, 231, 250, 262, 270, 296, 301, 313, 319, 334, 339, 358, 358, 369, 375, 403, 404, 407, 418, 436, 448, 460, 465, 484, 528, 695, 725, 742, 764, 779, 790, 882, 887, 937, 941]}, "(0, 0, ζ)": {"ζ = 0": [0, 0, 0, 104, 133, 169, 170, 185, 210, 223, 229, 245, 260, 263, 289, 290, 301, 304, 327, 332, 341, 353, 359, 365, 379, 397, 410, 412, 426, 435, 458, 460, 477, 496, 512, 717, 734, 757, 766, 768, 822, 843, 901, 906, 959], "ζ = 1/4*": [38, 44, 80, 110, 122, 160, 165, 187, 211, 220, 226, 243, 252, 263, 287, 290, 306, 311, 325, 327, 341, 348, 364, 370, 381, 398, 406, 413, 416, 440, 458, 460, 475, 500, 511, 719, 733, 757, 763, 768, 814, 850, 900, 908, 965], "ζ = 1/2": [64, 81, 82, 99, 146, 158, 170, 176, 203, 218, 223, 224, 255, 264, 288, 298, 303, 312, 313, 336, 338, 346, 370, 379, 382, 393, 399, 411, 416, 439, 460, 460, 473, 505, 510, 720, 734, 756, 760, 769, 808, 855, 898, 909, 969]}}, "density_of_states": {"bin_width_cm-1": 50, "percent_of_modes": [0, 2, 7, 10, 8, 10, 11, 11, 9, 7, 3, 0, 0, 1, 4, 7, 2, 4, 4, 1]}, "mean_frequency_cm-1": 416, "mean_frequency_by_element_cm-1": {"Mg": 312, "V": 361, "O": 448}, "debye_temperature_of_the_mean_frequency_K": 798, "widest_gap_cm-1": 139, "branch_groups": [{"branches": 35, "range_cm-1": [0, 546], "kinetic_energy_percent": {"O": 64, "V": 28}}, {"branches": 10, "range_cm-1": [685, 977], "kinetic_energy_percent": {"O": 76, "V": 23}}], "zero_point_energy_meV_per_atom": 77.4, "vibrational_free_energy_meV_per_atom": {"50 K": 77, "100 K": 76, "200 K": 69, "298 K": 56, "600 K": -20, "1000 K": -174}, "vibrational_entropy_J_per_K_mol_atoms": {"50 K": 0.7, "100 K": 3.2, "200 K": 10.1, "298 K": 16.4, "600 K": 30.8, "1000 K": 42.7}, "isochoric_heat_capacity_J_per_K_mol_atoms": {"50 K": 1.7, "100 K": 6.3, "200 K": 13.7, "298 K": 17.8, "600 K": 22.5, "1000 K": 24.0}, "isochoric_specific_heat_at_298_K_J_per_g_K": 0.689, "mean_on_site_force_constant_N_per_m": {"Mg": 162, "V": 569, "O": 245}, "rms_displacement_along_one_axis_at_298_K_Å": {"Mg": 0.082, "V": 0.068, "O": 0.088}, "rms_displacement_along_one_axis_at_0_K_Å": {"Mg": 0.052, "V": 0.038, "O": 0.058}, "rms_displacement_by_axis_at_298_K_Å": {"Mg": {"a": 0.094, "b": 0.069, "c": 0.082}, "V": {"a": 0.071, "b": 0.07, "c": 0.065}, "O": {"a": 0.09, "b": 0.087, "c": 0.088}}}, "structure": {"cell": {"a": 4.946, "b": 5.268, "c": 7.766, "alpha": 101.8, "beta": 108.23, "gamma": 99.89}, "sites": [["Mg", "1a", 0, 0, 0], ["V", "2i", 0.1553, 0.5965, 0.2072], ["V", "2i", 0.3328, 0.7756, 0.6814], ["O", "2i", 0.057, 0.7481, 0.7789], ["O", "2i", 0.1462, 0.354, 0.9536], ["O", "2i", 0.1866, 0.7742, 0.4499], ["O", "2i", 0.388, 0.9419, 0.1872], ["O", "2i", 0.4772, 0.5123, 0.6943]], "relaxed_in": "r²SCAN+U (U = 1 eV on V)", "starting_structure": "a calculated one from the Materials Project"}, "ground_state": {"method": "r²SCAN+U", "program": "dft", "energy_above_hull_meV_per_atom": 20, "magnetic_order": "ferromagnetic", "kind_of_order_is_decided_in_this_method": false}, "notes_on_the_results": {"notes": ["The zone's boundary is listed only where a wave doubles the cell. The softest mode there has 52% of its kinetic energy on V and 40% on O.", "The forces are those of its calculated ferromagnetic order at 0 K.", "The remaining notes are on the crystal's structure and ground state.", "The magnetic order is undecided, since the lowest states are too close to rank with confidence.", "The gap depends on the order: in r²SCAN+U and on the same k-points, another state, with opposed spins and no net moment, has a gap that is 0.22 eV wider."]}, "run_times": {"this_property": ["r²SCAN+U single point, 217 runs (spin-polarised): from 18 s (15 atoms, 144 k-points) to 79 s (30 atoms, 72 k-points) on 16 vCPUs (AMD EPYC), summing to 2.9 h.", "PBEsol+U single point, 5 runs (15 atoms, spin-polarised): from 7 s (40 k-points, light settings) to 81 s (60 k-points) on 4 vCPUs, summing to 2.3 min.", "PBEsol+U search for the lowest filling of the orbitals, 2 runs (15 atoms, 18 k-points, spin-polarised, light settings): 5 to 28 s each on 4 vCPUs.", "PBEsol+U relaxation (15 atoms, 60 k-points, spin-polarised, 7 steps): 14 s on 16 vCPUs (AMD EPYC).", "PBEsol+U single point with band energies, 2 runs (15 atoms, 216 k-points, spin-polarised): 12 s (bands at 59 k-points) and 30 s (bands at 203 k-points) on 16 vCPUs (AMD EPYC).", "PBEsol+U single point with band energies (15 atoms, 216 k-points, bands at 30 k-points, spin-polarised): 51 s on 4 vCPUs (Intel Xeon 6975P-C).", "PBEsol+U DFPT permittivity and Born charges with their ground state (15 atoms, 140 k-points, 192-point k-mesh for the field's response in a reduced basis, spin-polarised): 2.7 min on one H100 GPU.", "phonopy, phonon spectrum and thermal properties from given force constants (15 atoms): 8 s on 4 vCPUs (AMD EPYC).", "phonopy, phonon density of states from given force constants (15 atoms): 4 s on 4 vCPUs (AMD EPYC).", "phonopy, phonon dispersion from given force constants (15 atoms): 2 s on 4 vCPUs (AMD EPYC).", "Together these used 48 vCPU-hours and 2.7 min of an H100."]}}